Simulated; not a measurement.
{"material": "amorphous SiO₂/largely crystalline HfO₂ with an oxide layer of Sc, at 10.9×10¹⁴ cations/cm²", "family": "thinner and thicker dipole layers between amorphous silica and largely crystalline hafnia", "design": {"dopant": "Sc", "codopant": null, "share": 50, "cations": 12}, "added_cations_1e14_per_cm2": {"Sc": 10.88}, "method": "Learned potentials made this structure. NEP89 quenched the two films, and PET-MAD relaxed them, and then, with every mass set to 25 u, melted the middle of the stack at 5000 K, held it at 3200 K for 4.5 ps, cooled it to 1400 K in 9 ps and then to 100 K, and relaxed it. r²SCAN at 500 eV (PAW, Γ point, dipole correction) then relaxed it for up to 12 steps, towards 0.12 eV/Å. Atoms tagged 0 stayed where the potentials put them, and those tagged 2 moved as one body. The undoped stacks' and crystalline oxides' values were calculated beforehand in the DFT code, with the same PAW files. A threshold shift is the vacuum step of a blank, which is the same stack with a layer of HfO₂, less this stack's. The blank's layer has as many cations as this one. What HSE06 adds to the blank is taken from a blank with eight. No cell was tested for whether bonds still join the silica to the hafnia.", "check_against_measurements": "At this dose the method failed its check. With La, Al and Y, mean shifts from the blank were 0.37 V off, where predicting no shift gives 0.29, though the three came out in the measured order. From the stack with no layer, which wasn't the check's zero, they were 0.20 V off. The measured values were interpolated or scaled from other doses, and the other elements and quantities are unchecked at this one. Measured with Sc alone, in other stacks: −0.05 V for a whole film of its oxide, with fixed charge taken out (Adachi et al., ECS Transactions 11(4), 157, 2007).", "limits": "There is no silicon channel, gate metal or fixed charge, and the layer was put at the interface by hand. The potentials have no explicit long-range electrostatics. PET-MAD's energies favour large dipoles more than r²SCAN's do, so it probably exaggerates differences between layers. The slab's free faces can set its gap. The melt's height is fixed by an assumed volume for each oxide, which the added thickness mostly repeats.", "note": "This is one small glass. Its step scatters from glass to glass by 0.6 to 1.2 V, depending on the layer, so only the mean of many is a prediction. A state's shares are as the DFT code divides it among the atoms, and another division would give other shares.", "zero_of_the_shifts": "The blank only adds HfO₂ to HfO₂, which should shift nothing, yet its vacuum step lies 0.41 ± 0.05 V from that of the stack with no layer, for an unknown cause. So the zero of these shifts is unsure by about that much, and those from the blank were mostly more negative than the measured ones. This layer's mean shift is negative from the blank and positive from the stack with no layer, so the calculation doesn't show which way it moves a threshold.", "threshold_shift_of_all_cells_V": {"mean": -0.152, "standard_error": 0.078, "cells": 127, "mean_from_the_stack_with_no_layer": 0.263}, "r2SCAN": {"vacuum_step_hafnia_less_silica_eV": -2.165, "slab_gap_eV": 3.717, "highest_filled_state_shares": {"Si": 0.02, "O": 0.95, "Hf": 0.0, "Sc": 0.02}, "lowest_empty_state_shares": {"Si": 0.0, "O": 0.4, "Hf": 0.6, "Sc": 0.0}, "threshold_shift_V": 0.8, "largest_force_left_eV_per_angstrom": 1.071, "dopants": {"Sc": {"effective_coordination_number": 5.03, "oxygen_bond_angstrom": 2.089, "share_of_its_oxygens_on_Si": 0.36, "share_of_its_oxygens_on_Hf": 0.56}}, "Si_O_Si_bridges": 42, "oxygens_on_one_Si": 12, "O_O_bonds": 0}, "structure_from_the_learned_potentials": {"cell_angstrom": [10.5, 10.5, 30.0], "elements": "Si O O O O Si Si O O O Si O Si O O Si Si O Si Si O O O O O O O Si O O Si O O O O O O O Si O Si Si O O Si O Si O O O O Si O O O O Si O O O Si O O Si O O Si O O Si Si Si O O O O Hf O O Hf Hf O O O O O Hf O O O O O Hf O O O Hf O O O O O O Hf O O Hf Hf Hf O O O O O Hf O O Hf Hf Hf O O Hf O O Hf O O O O Hf Hf O O Hf O Hf O Hf Hf O Hf Hf O O Sc O Sc O Sc Sc Sc Sc O Sc Sc O O O Sc O O O Sc O Sc O O O Sc O O O O", "tags": "111110100100100011010101010011010011110010011010100100100001111001011011112111211211121112121122212211112122121221111112222221212122112222122222111111111111111111111111111111", "positions_angstrom": [[5.53, 6.753, 13.408], [1.793, 8.305, 15.026], [2.901, 8.534, 10.746], [1.59, 0.422, 14.884], [0.071, 0.878, 16.733], [1.683, 9.349, 6.006], [9.438, 6.309, 9.675], [3.358, 4.165, 8.602], [4.925, 0.256, 5.764], [8.814, 7.232, 10.808], [9.61, 0.079, 6.191], [5.833, 0.377, 8.231], [2.595, 1.86, 11.518], [0.012, 7.313, 8.883], [5.95, 8.423, 5.435], [5.747, 9.278, 8.501], [7.734, 2.282, 10.11], [1.302, 2.865, 11.366], [7.364, 8.308, 6.279], [7.089, 4.14, 12.323], [2.105, 6.207, 7.85], [8.542, 3.87, 13.004], [8.967, 1.576, 6.013], [9.509, 7.59, 13.254], [4.511, 8.769, 7.555], [5.408, 8.762, 9.979], [7.072, 8.589, 7.862], [4.584, 9.181, 5.961], [7.356, 3.812, 10.719], [2.19, 0.301, 11.866], [1.116, 0.447, 8.312], [3.615, 2.066, 12.762], [8.209, 4.13, 6.703], [3.106, 8.949, 5.283], [10.195, 0.53, 13.107], [0.464, 4.724, 12.907], [6.072, 3.102, 12.993], [8.988, 1.683, 10.992], [8.014, 2.541, 6.935], [8.266, 6.064, 8.603], [0.743, 1.741, 15.469], [0.682, 6.831, 7.478], [0.907, 7.991, 6.4], [8.939, 5.335, 18.63], [8.852, 0.656, 12.264], [1.533, 2.036, 8.296], [0.752, 4.402, 11.315], [8.243, 2.182, 8.507], [1.91, 5.275, 10.578], [2.145, 10.183, 7.318], [6.48, 2.259, 6.527], [1.708, 9.545, 10.992], [10.131, 0.107, 7.748], [10.202, 5.732, 6.822], [6.587, 5.629, 12.794], [7.892, 6.78, 6.11], [8.597, 5.654, 7.053], [3.987, 2.076, 7.336], [8.492, 9.428, 5.871], [10.007, 4.916, 10.356], [9.796, 4.186, 13.935], [3.943, 6.449, 9.685], [6.461, 1.399, 10.558], [5.31, 1.259, 6.968], [0.48, 10.253, 5.312], [3.377, 1.96, 10.06], [3.064, 2.584, 8.535], [1.087, 10.219, 9.709], [6.499, 7.774, 14.312], [2.675, 5.5, 9.17], [4.302, 7.729, 10.608], [9.394, 8.302, 11.822], [9.492, 7.582, 19.834], [6.035, 3.034, 18.956], [1.985, 9.423, 22.903], [3.859, 10.401, 16.321], [3.588, 1.29, 19.255], [8.841, 10.498, 18.845], [8.984, 9.423, 22.901], [2.094, 9.495, 16.677], [2.089, 9.077, 20.469], [3.735, 9.097, 24.716], [3.937, 2.677, 20.699], [3.651, 10.359, 21.043], [3.6, 2.692, 17.879], [1.981, 1.45, 22.701], [10.486, 6.95, 18.213], [1.61, 7.39, 19.468], [5.833, 7.886, 17.151], [5.484, 4.171, 22.902], [7.219, 10.315, 21.126], [8.985, 4.175, 22.905], [5.514, 9.352, 20.501], [0.327, 8.775, 17.497], [3.734, 1.404, 24.656], [0.233, 6.656, 24.666], [3.736, 0.036, 23.185], [6.902, 5.118, 16.884], [7.234, 6.655, 24.661], [1.985, 4.175, 22.9], [0.27, 9.937, 20.973], [5.415, 0.294, 19.079], [5.337, 0.389, 14.254], [5.375, 4.157, 20.552], [0.237, 3.845, 24.715], [7.073, 10.499, 16.514], [5.484, 7.95, 24.292], [0.233, 0.038, 23.186], [5.277, 3.916, 17.199], [7.233, 3.845, 24.717], [0.268, 4.63, 21.074], [0.233, 9.098, 24.715], [8.982, 1.451, 22.705], [3.699, 5.169, 21.102], [3.414, 6.518, 18.802], [7.216, 4.853, 21.057], [2.212, 4.86, 19.128], [6.99, 6.792, 18.181], [8.878, 9.268, 20.506], [8.984, 7.951, 24.292], [8.985, 6.702, 22.707], [3.736, 6.655, 24.664], [5.484, 2.699, 24.291], [5.482, 1.45, 22.705], [0.234, 1.405, 24.658], [2.12, 3.757, 20.762], [7.232, 9.096, 24.716], [1.571, 2.117, 19.715], [5.482, 6.698, 22.708], [8.758, 2.491, 19.602], [8.984, 2.7, 24.291], [1.983, 7.952, 24.295], [1.099, 5.852, 16.826], [4.286, 6.358, 14.356], [0.235, 5.29, 23.192], [5.485, 9.421, 22.899], [3.735, 5.288, 23.19], [7.235, 1.404, 24.662], [8.972, 4.278, 20.335], [7.235, 5.287, 23.19], [1.983, 6.702, 22.71], [1.984, 2.7, 24.287], [7.236, 0.038, 23.188], [3.734, 3.846, 24.715], [5.319, 5.583, 19.035], [6.892, 1.562, 15.096], [8.624, 7.482, 17.06], [9.048, 9.629, 16.937], [4.893, 7.433, 12.071], [5.654, 1.335, 12.335], [2.762, 6.595, 15.622], [5.576, 9.329, 15.804], [3.7, 1.46, 14.902], [6.94, 8.146, 19.756], [7.19, 1.368, 18.473], [1.936, 3.978, 17.328], [10.142, 2.788, 14.784], [8.531, 9.641, 11.661], [3.995, 8.01, 20.083], [8.43, 7.294, 14.883], [0.035, 3.323, 17.669], [3.106, 7.806, 17.218], [9.288, 5.232, 15.084], [0.373, 9.373, 13.949], [3.706, 5.205, 16.946], [10.405, 1.625, 18.705], [2.295, 10.193, 18.774], [5.21, 2.646, 15.676], [9.25, 9.174, 15.085], [8.822, 4.158, 16.865], [0.525, 8.722, 11.765], [7.609, 1.02, 13.242], [2.044, 2.706, 15.674], [7.739, 2.482, 16.814]]}, "structure_after_r2SCAN": {"cell_angstrom": [10.5, 10.5, 30.0], "elements": "Si O O O O Si Si O O O Si O Si O O Si Si O Si Si O O O O O O O Si O O Si O O O O O O O Si O Si Si O O Si O Si O O O O Si O O O O Si O O O Si O O Si O O Si O O Si Si Si O O O O Hf O O Hf Hf O O O O O Hf O O O O O Hf O O O Hf O O O O O O Hf O O Hf Hf Hf O O O O O Hf O O Hf Hf Hf O O Hf O O Hf O O O O Hf Hf O O Hf O Hf O Hf Hf O Hf Hf O O Sc O Sc O Sc Sc Sc Sc O Sc Sc O O O Sc O O O Sc O Sc O O O Sc O O O O", "tags": "111110100100100011010101010011010011110010011010100100100001111001011011112111211211121112121122212211112122121221111112222221212122112222122222111111111111111111111111111111", "positions_angstrom": [[5.463, 6.851, 13.162], [2.105, 8.972, 14.853], [2.866, 8.685, 10.367], [1.485, 0.936, 14.874], [-0.141, 1.575, 16.594], [1.683, 9.349, 6.006], [9.439, 6.33, 9.675], [3.358, 4.165, 8.602], [4.925, 0.256, 5.764], [8.978, 7.232, 10.909], [9.61, 0.079, 6.191], [5.833, 0.377, 8.231], [2.618, 1.957, 11.503], [0.012, 7.313, 8.883], [5.95, 8.423, 5.435], [5.747, 9.278, 8.501], [7.705, 2.33, 10.061], [1.292, 2.915, 11.337], [7.364, 8.308, 6.279], [6.946, 4.294, 12.077], [2.105, 6.207, 7.85], [8.361, 4.369, 12.887], [8.967, 1.576, 6.013], [9.668, 7.922, 13.337], [4.511, 8.769, 7.555], [5.452, 8.734, 9.966], [7.072, 8.589, 7.862], [4.584, 9.181, 5.961], [7.293, 3.865, 10.542], [2.366, 0.361, 11.854], [1.116, 0.447, 8.312], [3.622, 2.326, 12.711], [8.209, 4.13, 6.703], [3.106, 8.949, 5.283], [10.266, 0.754, 12.951], [0.393, 4.925, 12.746], [6.16, 3.171, 12.934], [8.972, 1.837, 10.957], [8.014, 2.541, 6.935], [8.266, 6.064, 8.603], [0.631, 2.276, 15.32], [0.682, 6.831, 7.478], [0.907, 7.991, 6.4], [9.162, 6.068, 18.659], [8.869, 0.772, 12.188], [1.533, 2.036, 8.296], [0.719, 4.436, 11.228], [8.243, 2.182, 8.507], [1.885, 5.326, 10.552], [2.145, 10.183, 7.318], [6.48, 2.259, 6.527], [1.762, 9.667, 10.951], [10.131, 0.107, 7.748], [10.202, 5.732, 6.822], [6.154, 5.694, 12.206], [7.892, 6.78, 6.11], [8.597, 5.654, 7.053], [3.987, 2.076, 7.336], [8.492, 9.428, 5.871], [9.991, 4.881, 10.232], [9.68, 4.554, 13.763], [3.949, 6.445, 9.684], [6.448, 1.444, 10.549], [5.31, 1.259, 6.968], [0.48, 10.253, 5.312], [3.394, 1.989, 10.049], [3.064, 2.584, 8.535], [0.996, 10.406, 9.782], [6.63, 7.69, 13.898], [2.675, 5.5, 9.17], [4.223, 7.804, 10.515], [9.528, 8.417, 11.827], [9.26, 8.572, 19.168], [6.114, 3.994, 18.723], [2.033, 10.667, 22.545], [3.776, 11.531, 16.496], [3.605, 2.195, 18.854], [8.867, 11.308, 18.629], [9.032, 10.667, 22.543], [2.18, 10.207, 16.49], [2.121, 10.037, 20.222], [3.784, 10.34, 24.358], [3.978, 3.703, 20.267], [3.696, 11.436, 20.723], [3.704, 3.593, 17.504], [2.029, 2.694, 22.343], [10.728, 7.555, 17.944], [1.669, 8.355, 19.24], [6.82, 9.13, 17.113], [5.532, 5.415, 22.543], [7.271, 11.464, 20.763], [9.033, 5.418, 22.547], [5.543, 10.329, 20.278], [0.461, 9.442, 17.182], [3.782, 2.648, 24.298], [0.281, 7.9, 24.308], [3.784, 1.279, 22.827], [7.047, 6.096, 16.878], [7.283, 7.898, 24.303], [2.034, 5.418, 22.542], [0.268, 10.884, 20.676], [5.462, 1.132, 18.704], [5.372, 1.015, 14.44], [5.455, 5.176, 20.247], [0.285, 5.089, 24.357], [7.213, 11.595, 16.396], [5.532, 9.194, 23.933], [0.282, 1.281, 22.828], [5.497, 4.787, 16.884], [7.281, 5.089, 24.359], [0.33, 5.589, 20.822], [0.282, 10.342, 24.356], [9.03, 2.695, 22.347], [3.717, 6.221, 20.726], [3.56, 7.392, 18.672], [7.315, 5.857, 20.752], [2.1, 5.839, 18.818], [7.463, 7.658, 18.297], [8.812, 10.176, 20.26], [9.032, 9.195, 23.934], [9.034, 7.946, 22.349], [3.784, 7.898, 24.305], [5.532, 3.943, 23.933], [5.53, 2.694, 22.347], [0.282, 2.648, 24.3], [2.18, 4.721, 20.444], [7.281, 10.34, 24.358], [1.643, 3.081, 19.377], [5.53, 7.942, 22.35], [8.841, 3.287, 19.316], [9.033, 3.943, 23.933], [2.032, 9.196, 23.937], [1.325, 6.664, 16.468], [4.378, 6.386, 14.281], [0.283, 6.533, 22.834], [5.534, 10.665, 22.541], [3.783, 6.532, 22.832], [7.283, 2.647, 24.304], [9.044, 4.951, 20.289], [7.283, 6.53, 22.832], [2.031, 7.946, 22.352], [2.033, 3.943, 23.929], [7.284, 1.281, 22.83], [3.782, 5.089, 24.357], [5.498, 6.7, 18.942], [6.969, 2.412, 14.8], [9.061, 7.744, 16.757], [8.982, 10.112, 16.827], [4.555, 7.728, 12.096], [5.665, 1.365, 12.323], [3.058, 7.31, 15.465], [5.573, 10.502, 16.246], [3.739, 2.337, 14.847], [7.008, 8.997, 19.952], [7.276, 2.253, 18.256], [1.993, 4.748, 17.044], [9.975, 3.116, 14.506], [8.644, 9.735, 11.587], [4.022, 9.05, 19.852], [8.368, 7.714, 14.837], [0.1, 4.094, 17.393], [3.568, 8.72, 17.013], [9.32, 5.64, 14.912], [0.352, 9.697, 13.957], [3.882, 6.076, 16.936], [10.476, 2.36, 18.45], [2.192, 11.124, 18.54], [5.26, 3.54, 15.353], [9.122, 9.69, 14.989], [8.845, 5.006, 16.797], [0.648, 8.811, 11.751], [7.605, 1.113, 13.146], [1.901, 3.316, 15.464], [7.558, 3.527, 16.562]]}, "run_times": ["melt and quench of 2 cells with the learned potential PET-MAD, 64 runs (174 atoms): 2,165 to 7,647 s each on 4 vCPUs (AMD EPYC, Intel Xeon).", "r²SCAN relaxation, 128 runs (174 atoms): 92 to 1,336 s each on 16 vCPUs (AMD EPYC, Intel Xeon).", "HSE06 single point, 4 runs (174 atoms): 486 to 856 s each on 16 vCPUs (AMD EPYC, Intel Xeon)."]}